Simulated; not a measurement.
{"formula": "PuFeC2", "space_group": "P4/nmm", "property": "orbital make-up of the electronic states", "method": {"name": "r²SCAN, with Löwdin's projections of the states", "program": "our DFT code", "known_error": "In our tests on 61 crystals, our DFT code and VASP agreed within 0.05 eV on a centre and 1 point on a share nine times in ten, but another choice of orbitals often changes a share by 10 to 60% of itself, and typically moves a centre by 0.1 eV, or by 0.3 for an early metal's d and 0.7 for a metal's p."}, "notes": ["Our DFT code projects the states on free atoms' orbitals, made orthogonal by Löwdin's method, and our own script averages over energy, so counts and shares are approximate.", "A shell's centre is the mean energy of the middle 80% of its filled states, over all its element's atoms, and its marks are the means around their 10% and 90% points. Its count includes its share of the bonds, so a formally empty shell has one too.", "Energies are from the Fermi level, and states are counted down to −12 eV, or −17 for Pu 6d and C 2p. A shell may have gaps between its marks, so its centre is a mean and needn't be a level. Weight in a distant band can pull a mark far out, and the centre too.", "In reality the 5f states of Pu are much changed by spin–orbit coupling and by correlation, which are left out, so their figures are only a rough guide.", "Densities of states are of both spins, and are converged to about 5%, except beside narrow peaks and in dips. Those at the Fermi level are averaged over about 0.1 eV, so beside a steep edge they take in its tail.", "The rest of the states lies in shells that aren't named, such as most elements' outer s, or in no orbital, as between the atoms. Most metals' empty p shells aren't projected on, so their neighbours' counts and shares take in part of that weight.", "The d shell of Pu is wide enough to take in part of the neighbours' states, so its weight in the filled states and at the Fermi level can be too high.", "The remaining notes are on the crystal's structure and ground state.", "A real form can lie above another if it is made at high pressure or temperature. DFT can also misrank two forms, as r²SCAN puts rutile above anatase, and hcp Co above bcc.", "r²SCAN puts the magnetic metals Cr, Fe and Co too low in energy beside many of their compounds, so one that has been made can seem unstable, most of all where that element is among its competing phases.", "A partly filled 5f shell has several states in r²SCAN, and a calculation can end in one that is up to 0.1 eV per atom above the lowest, with another gap and another ranking of the magnetic orders. In our tests, r²SCAN's volumes for metals with moments on plutonium ran from 6% too small to 10% too large.", "The ground state's moments on plutonium are the spins alone, without the orbital moments that spin–orbit coupling brings. The real moments on plutonium, and their order, may be quite different, and in many such metals they vanish.", "DFT can miss strong correlation in the 5f bands of plutonium, so the real states at the Fermi level may be quite different.", "r²SCAN can give a metal moments that are too large, or that the real one lacks, and can choose the wrong order."], "caution": "The crystal's structure or ground state is in some doubt; see the notes after the results.", "values": {"filled_shells": {"Pu 6d": {"electrons_per_atom": 2.3, "centre_eV": -4.03, "lower_mark_eV": null, "upper_mark_eV": -0.9}, "Pu 5f": {"electrons_per_atom": 5.1, "centre_eV": -1.31, "lower_mark_eV": -2.8, "upper_mark_eV": -0.5}, "Fe 3d": {"electrons_per_atom": 6.6, "centre_eV": -2.82, "lower_mark_eV": -5.4, "upper_mark_eV": -0.8}, "C 2p": {"electrons_per_atom": 3.1, "centre_eV": -4.63, "lower_mark_eV": -9.3, "upper_mark_eV": -1.4}}, "states_at_the_fermi_level_per_eV_per_atom": 0.46, "mean_states_per_eV_per_atom_in_ranges_from_the_fermi_level": {"−1.5 to 0 eV": 1.02, "−0.3 to 0 eV": 0.45, "0 to 0.3 eV": 0.71, "0 to 1.5 eV": 0.85}, "shares_at_the_fermi_level_percent": {"Pu 5f": 56, "Fe 3d": 21, "Pu 6d": 12, "C 2p": 8, "the rest": 4}, "states_at_the_fermi_level_per_eV_per_atom_of_its_element": {"Pu 6d": 0.22, "Pu 5f": 1.02, "Fe 3d": 0.38, "C 2p": 0.072}}, "structure": {"origin_choice": 2, "cell": {"a": 3.53, "c": 7.599}, "sites": [["Pu", "2c", 0.25, 0.25, 0.3325], ["Fe", "2a", 0.75, 0.25, 0], ["C", "2c", 0.25, 0.25, 0.646], ["C", "2c", 0.25, 0.25, 0.8343]], "relaxed_in": "r²SCAN", "starting_structure": "a calculated one from the Materials Project"}, "ground_state": {"method": "r²SCAN", "program": "our DFT code", "energy_above_hull_meV_per_atom": 90, "magnetic_order": "antiferromagnetic"}, "notes_on_the_results": {"notes": ["Part of Pu 6d lies far down, among the s bands, which pull its lower mark down to −11.5 eV, so that isn't given as a value.", "Within 1.5 eV of the Fermi level the density of states, per eV and atom and averaged over about 0.1 eV, is highest (1.77) at −1.15 eV. It stays above half of that from −2.03 to −0.68 eV, which reaches beyond those 1.5 eV. Within 1.5 eV of the Fermi level it is lowest (0.41) at −0.10 eV.", "The remaining notes are on the crystal's structure and ground state.", "Another structure of this formula, one built by analogy in space group Amm2, lies 20 meV per atom below the crystal.", "In its magnetic order, a distortion strains the crystal by up to 2.0% and shifts atoms by up to 0.04 Å, which is averaged out in the structure that is given."]}, "run_times": {"this_property": ["Our DFT code, r²SCAN single point with density of states (16 atoms, 300 k-points, 1,710-point k-mesh for the density of states, spin-polarised): 86 s on 16 vCPUs (AMD EPYC)."]}}